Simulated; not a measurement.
{"fragment": "AlH3(N(CH3)3)", "formula": "AlC3H12N", "face": "γ-TiAl(110)", "about": "Part of a network of reactions for the thermal atomic layer deposition of TiAl on itself. The slab was cut from the crystal at rev-vdW-DF2's lattice (a = 2.808, c = 4.064 Å), and is 8.4 Å thick, with its lowest 57% of atoms held and Al outermost. Its indices are those of the usual four-atom cell, whose a is √2 times that one. In rev-vdW-DF2 it had the lowest surface energy, by only 1 to 3%, of 8 endings of 5 low-index faces that aren't polar, each in its smallest cell, at chemical potentials midway between those of the film's equilibria with its two neighbouring solids. In rev-vdW-DF2's tests of this slab with Cl, CO and an adatom, a finer k-mesh than the energies' moved an energy of adsorption by up to 0.02 eV (1.3%), a wider cell (where the site was the same) by 0.02 eV (1.4%), and more held layers by 0.09 eV (6.0%), where the percentages are of those energies' mean size. The film is taken to be this form of the crystal, though it may grow in another, or be amorphous. The clean slab has no moment in rev-vdW-DF2, but r²SCAN+rVV10 has a magnetic state that is 5 meV an atom lower, which isn't used.", "method": "Plane-wave PAW DFT. rev-vdW-DF2 made the structures and vibrations, from starts that learned potentials proposed, and r²SCAN+rVV10, optB88-vdW and RPBE are single points on those structures. optB88-vdW is close kin to rev-vdW-DF2, so their agreement shows little, and RPBE has no dispersion, so it binds large fragments too weakly. A star marks what is adsorbed. Each fragment is alone in its cell on a clean face, where a film that grows is crowded and rough. Energies are electronic, with no zero-point energy unless they say so. The slab is Al48Ti36, with its lowest 48 atoms held, in a cell of 1.37 nm² by 27.5 Å, with a dipole correction. Its k-mesh is 2×2 shifted for structures and 3×3 for energies, which are extrapolated from a Gaussian smearing of 0.2 eV. Each energy had a search for lower electronic states. rev-vdW-DF2's also tested for a magnet, and the other methods have spin only where it found one. Free molecules and solids were relaxed in rev-vdW-DF2 too, in cells and meshes of their own, and each method has one cutoff for them and the slab. Atoms count as bonded within 1.22 times the sum of their covalent radii plus 0.1 Å, and hollows of different stacking aren't told apart. Wavenumbers are with the slab held still, so by the reduced mass the stretch of a bond to one of its atoms is too low, by up to about half where that atom is much the lighter.", "search": "The learned potential PET-MAD relaxed 64 starts, which were made by bringing the free molecule down onto the face, and as that could put its centre on the slab, 48 more that were docked. It then tried 32 changes to the lowest. Another learned potential relaxed 96 more starts. DFT relaxed 5 of the proposed structures.", "known_errors": ["Against 9 binding energies of H, O and small molecules on Ru, Rh and Ir, derived from measurements, the mean absolute error was 0.33 eV (29% of the mean size) in rev-vdW-DF2, 0.49 (43%) in r²SCAN+rVV10, 0.33 (29%) in optB88-vdW and 0.29 (25%) in RPBE. In rev-vdW-DF2, all of them were too strong. RPBE's error is mostly that of NH₃ and two alkanes, which it binds too weakly or not at all. In rev-vdW-DF2, 7 differences between them of over 0.2 eV (0.61 on average) were 25% off, and 100% had the right sign. So rev-vdW-DF2 missed our pass mark (0.2 eV and 25%, with differences under 50% off and 85% right in sign). Trends between faces are barely tested. No measured case had a halogen, a precursor or a large ligand, or was on Mo or a compound.", "In all 26 whole reactions that were checked against tabulated enthalpies (of metal halides, carbonyls and RuO₄), all four methods put the way from the gaseous precursor to the film too far uphill, by a mean 1.6 to 1.9 eV a molecule (47% to 57% of the mean size). Their spread doesn't show this error, and how it's shared among the steps is unknown.", "A random 75 early fragments were searched again, about three times as hard and from another seed. In rev-vdW-DF2 that found a state over 0.1 eV lower (3% of a mean formation energy) in 6 of them, by at most 0.8 eV. The larger ones among them had had about 50 to 65 starts on PET-MAD, where later ones have 112."], "first_starts_that_became_something_else_on_PET-MAD": {"AlH2(N(CH3)3)* + H*": 1}, "adsorption_energy_eV": {"reaction": "AlH3(N(CH3)3)(g) → AlH3(N(CH3)3)*", "rev-vdW-DF2": -1.9, "r²SCAN+rVV10": -2.16, "optB88-vdW": -1.82, "RPBE": -1.03, "range": "1.13 eV, 65% of their mean size (0.34 eV without RPBE)", "signs": "agree"}, "formation_energy_eV": {"reaction": "Al(solid) + 3 CH4(g) + NH3(g) → AlH3(N(CH3)3)* + 1.5 H2(g)", "rev-vdW-DF2": 0.7, "r²SCAN+rVV10": 0.77, "optB88-vdW": 0.57, "RPBE": 2.34, "range": "1.77 eV, 162% of their mean size (0.20 eV without RPBE)", "signs": "agree"}, "desorption": {"about": "Whole, by detailed balance with an ideal gas, assuming that every collision sticks with no barrier, on 15 sites a nm². It may react sooner. The adsorbate's atoms vibrate harmonically on a rigid slab, with imaginary modes and those under 50 cm⁻¹ raised to that, which understates the entropy of what is loosely bound.", "°C": [200, 300, 400], "rev-vdW-DF2_zero_point_change_on_adsorbing_eV": 0.04, "free_energy_of_adsorption_at_10_Pa_eV": {"rev-vdW-DF2": [-0.55, -0.27, 0.0], "r²SCAN+rVV10": [-0.81, -0.53, -0.26], "optB88-vdW": [-0.47, -0.19, 0.08], "RPBE": [0.32, 0.6, 0.87]}, "log10_rate_constant_per_s": {"rev-vdW-DF2": [-1.9, 1.5, 3.9], "r²SCAN+rVV10": [-4.6, -0.8, 1.9], "optB88-vdW": [-1.0, 2.2, 4.5], "RPBE": [7.4, 9.2, 10.4], "range": [12.0, 10.0, 8.5], "range_without_RPBE": [3.6, 3.0, 2.6]}}, "in_rev-vdW-DF2": {"bonded": "Al to 4 Al and 1 Ti; H to 1 Al and 2 Ti; H to 1 Al (×2)", "bonds_to_the_slab_Å": {"Al1–Ti(s)": [2.66], "Al1–Al(s)": [2.75, 2.77, 2.94, 2.97], "H15–Ti(s)": [1.86, 1.89], "H15–Al(s)": [2.01], "H16–Al(s)": [1.82], "H17–Al(s)": [1.82]}, "own_bonds_Å": {"Al1–N6": 2.08, "C2–N6": 1.49, "N6–C7": 1.49, "N6–C11": 1.49, "Al1–H15": 1.96, "Al1–H16": 1.78, "Al1–H17": 1.78}, "bader_charge_e": -1.25, "bader_charges_e": {"Al1": 1.36, "C2": 0.27, "N6": -1.13, "C7": 0.28, "C11": 0.27}, "work_function_eV": {"clean": 4.29, "with_it": 3.0}, "d_band_centre_of_the_bonded_atoms_when_clean_eV": 1.13, "largest_move_of_a_slab_atom_Å": 0.27, "wavenumbers_cm-1": "42 57 71 129 149 168 245 253 276 299 302 343 404 414 415 499 590 656 799 974 976 1009 1034 1081 1082 1147 1174 1183 1213 1222 1227 1261 1341 1388 1391 1423 1427 1429 1433 1450 1452 1461 2917 2921 2931 2995 2999 3020 3027 3031 3055", "poses_and_their_eV_above_it_on_the_structures_mesh": [["Al to 4 Al and 1 Ti; H to 1 Al and 2 Ti; H to 1 Al (×2)", 0.0], ["Al to 4 Al and 1 Ti; H to 1 Al (×2); H to 1 Al and 2 Ti", 0.0], ["Al to 4 Al and 1 Ti; H to 1 Al (×2); H to 2 Ti", 0.0], ["Al to 2 Al and 2 Ti; H to 1 Ti (×2); H to 1 Al", 0.2]], "structure_Å": "Al1 0.00 0.00 1.35; C2 -0.84 -1.99 3.36; H3 -1.86 -1.61 3.20; H4 -0.78 -2.43 4.37; H5 -0.62 -2.76 2.61; N6 0.13 -0.87 3.23; C7 -0.16 0.16 4.26; H8 -1.18 0.54 4.11; H9 0.55 0.99 4.14; H10 -0.06 -0.27 5.27; C11 1.50 -1.40 3.45; H12 1.71 -2.20 2.74; H13 2.23 -0.59 3.31; H14 1.59 -1.79 4.48; H15 -0.21 1.27 -0.12; H16 1.28 1.15 1.79; H17 -1.34 1.07 1.83; Ti(s) -0.04 -0.15 -1.30; Al(s) 2.14 1.27 0.19; Al(s) -2.19 1.28 0.23; Al(s) -2.11 -1.55 -0.05; Al(s) 2.06 -1.54 -0.07; Ti(s) -0.04 2.67 -1.38"}, "run_times": ["a search for a fragment's poses with the learned potential PET-MAD (101 atoms): 606 s on 16 vCPUs (AMD EPYC).", "relaxations with a learned potential, and not DFT (101 atoms): 18 s on one shared H100.", "rev-vdW-DF2 relaxation of a slab, 6 runs (84 to 101 atoms): 24 to 252 s each on 16 vCPUs (AMD EPYC).", "rev-vdW-DF2 single point on a slab, with a search for lower electronic states, 3 runs (84 to 101 atoms): 22 to 315 s each on 16 vCPUs (AMD EPYC).", "r²SCAN+rVV10 single point on a slab, with a search for lower electronic states, 2 runs (84 to 101 atoms): 122 to 259 s each on 16 vCPUs (AMD EPYC, Intel Xeon).", "optB88-vdW single point on a slab, with a search for lower electronic states, 2 runs (84 to 101 atoms): 37 to 53 s each on 16 vCPUs (AMD EPYC).", "RPBE single point on a slab, with a search for lower electronic states, 2 runs (84 to 101 atoms): 27 to 63 s each on 16 vCPUs (AMD EPYC).", "rev-vdW-DF2 force constants of an adsorbate by finite differences in the DFT code, 3 runs (101 atoms): 600 to 1,110 s each on 16 vCPUs (AMD EPYC)."]}